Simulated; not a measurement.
{"formula": "MgCN2", "space_group": "R-3m", "property": "point defect", "of": {"defect": "Sc on Mg's site"}, "method": {"name": "r²SCAN supercell at one k-point, searched from several starting structures in PBEsol, relaxed in VASP, given its energies by single points in our DFT code, corrected for its size, and set against HSE06's band edges", "program": "VASP 6.6.1 for the supercells' structures, with our DFT code for their energies, our DFT code for the band edges and the permittivity, and pydefect 0.10.1 for the correction", "known_error": "Twenty donors' levels were 0.15 eV from measured ones on average, but the seven deeper than 0.1 eV were 0.4 off and the worst 1.4; formation energies were 0.5 eV off for Schottky and Frenkel pairs, nearly all in halides, and a like calculation of neutral oxygen vacancies was 0.8 eV off. All those tests but the oxygen vacancies' had VASP's energies for the supercells, and not our DFT code's. The cells weren't relaxed again in our DFT code, which would usually change the energies only slightly. A capture's relaxation and emission peak are more sensitive to that."}, "notes": ["Charges from +1 to −3 were calculated, in a supercell of 60 atoms whose images lie 9.5 Å apart. There, at one mean-value k-point, away from Γ, VASP relaxed 18 defect structures with PBEsol, and then, with r²SCAN, the best at each charge that the defect held. A relaxation stops, often at its first step in the second functional, once it is predicted to gain under 4 meV more in the first or 8 meV in the second, and that gain is counted. One that runs out of steps may have up to 50 meV left. The size correction (after Kumagai and Oba) uses a static permittivity of 6.1 to 12.1 by axis.", "Where Sc has a partly filled d or f shell, its levels are less sure, since r²SCAN misplaces such a shell.", "The remaining notes are on the crystal's structure and ground state.", "The gap in r²SCAN is typically 20 to 30% too narrow, by our tests."], "caution": "Some of these results are doubtful; see the notes after them.", "structure": {"cell": {"a": 3.264, "c": 14.125}, "sites": [["Mg", "3a", 0, 0, 0], ["C", "3b", 0, 0, 0.5], ["N", "6c", 0, 0, 0.4134]], "relaxed_in": "r²SCAN", "starting_structure": "a calculated one from the Materials Project"}, "values": {"host_band_gap_eV": 5.08, "stable_charges": [1, -1, -2], "further_charges_may_be_stable": true, "transition_levels": [{"charges": "+1/-1", "above_valence_band_eV": 3.75, "below_conduction_band_eV": 1.33}, {"charges": "-1/-2", "above_valence_band_eV": 4.78, "below_conduction_band_eV": 0.3}], "formation_energy_with_fermi_level_at_valence_band_top_eV": {"+1": -1.07, "0": 2.75, "-1": 6.44, "-2": 11.22, "-3": 16.39}, "formation_energy_with_fermi_level_in_mid_gap_eV": 1.48, "growth_for_these_energies": {"favours_the_defect": "most", "chemical_potentials_from_elements_at_0_K_eV": {"Sc": -3.33, "Mg": -0.95}, "in_equilibrium_with": ["elemental C", "N₂ gas at 1000 K and 1 bar", "solid ScN from the Materials Project"]}, "unpaired_electrons": {"+1": 0, "-1": 0, "-2": 1}, "capture_of_a_carrier": {"charge_before": -1, "captures": "hole", "zero_phonon_line_eV": 3.7, "relaxation_energy_eV": 1.66, "mean_phonon_energy_meV": 88, "huang_rhys_factor": 18.9, "classical_barrier_to_nonradiative_capture_eV": 0.63, "emission_peak_if_radiative_eV": 2.04, "emission_width_at_300_K_eV": 0.93}}, "ground_state": {"method": "r²SCAN", "program": "our DFT code", "energy_above_hull_meV_per_atom": 0, "magnetic_order": "none"}, "notes_on_the_results": {"notes": ["Aligned by the mean electrostatic potential, HSE06's valence-band top lies 0.53 eV below r²SCAN's, and its conduction-band bottom 0.26 eV above r²SCAN's, whose gap is 4.29 eV with the supercell's settings. Unless it is said below, a deep level stays put while those edges move, so its depth changes by that edge's shift.", "The formation energies and levels are from single points in our DFT code with r²SCAN, at the same k-point, on the structures that VASP relaxed: the perfect cell's and the defect's at charges of +1, 0, −1, −2 and −3. The elements' energies are our DFT code's too, as the chemical potentials are. The structures, the spins, the orbitals that decide which states count and the relaxation that follows a capture are VASP's. So are r²SCAN's own gap and band edges above, and the energy by which the perfect crystal traps a carrier, which therefore compares only roughly with the energies here.", "The level (+1/−1) takes more than one electron at once, but there the charge 0 lies 0.06 eV higher, so near that a negative U isn't shown.", "At a charge of +1, it has 6 N at 2.21 Å, where Mg had 6 N at 2.20 Å. At a charge of −1, it has 6 N at 2.12 to 2.45 Å and 2 C at 2.42 Å, where Mg had 6 N at 2.20 Å, and lies 0.4 Å off the site. At a charge of −2, with one unpaired electron and 74% of the atoms' spin on one Sc, two C and two N, it has 6 N at 2.05 to 2.35 Å, where Mg had 6 N at 2.20 Å, and 2 C atoms have moved 0.8 Å off their sites.", "At a charge of −1 the defect can capture a hole from the valence-band top, which frees 3.70 eV. The atoms then move, by 2.4 amu^½ Å in mass-weighted distance, and give 1.66 eV to phonons, so the emission peaks at 2.04 eV. Of that relaxation, 0.38 eV is the correction for the cell's size, mostly for the ions' polarisation beyond it. The motion and its forces are only those within the cell. By the forces that set off that motion, the phonons' mean energy is 88 meV, and so the Huang–Rhys factor is 19. That makes the band 0.90 eV wide at half its height in the cold, and 0.93 eV at 300 K. The two states' parabolas cross 0.63 eV up, which is the classical barrier to capture without light. Any error in HSE06's gap passes into these energies. This capture is at the level (0/−1), 3.70 eV above the valence-band top and 1.39 eV below the conduction-band bottom. That isn't among the levels above, since the state at a charge of 0 misses being stable by 0.06 eV where it comes nearest. In that state, with one unpaired electron and 70% of the atoms' spin on one Sc, it has 6 N at 2.22 to 2.36 Å, where Mg had 6 N at 2.20 Å, and lies 0.3 Å off the site. Stiff modes rule the phonons' mean energy, so the Huang–Rhys factor is a lower bound. The hole is taken from its band's edge, though by this method it first traps itself in this crystal, by 0.18 eV, which would lower the zero-phonon line by as much. In our tests in GaN, this method's emission peaks were 0.15 to 0.9 eV too low.", "N₂ is taken as no richer than at 1000 K and 1 bar, and all else is at 0 K. With the Fermi level less than 1.07 eV above the valence-band top its energy is below zero, so it would form until it had pushed the Fermi level back.", "The size correction reaches 2.0 eV, so the energy at a charge of −3 is less sure. By this method, the last electron at a charge of −2 is bound hardly more deeply, if at all, than one that traps itself in the perfect crystal, which gains 0.82 eV with its self-interaction avoided. So it may belong or pass to the host, and that charge may not be stable. Only the nearest neighbours are listed, so longer bonds may be left out. HSE06 often makes so wide a gap too narrow, by a few tenths of an eV or, in the widest, by over 2 eV, so levels may lie further from one edge or both than is given, and one just inside the true gap may be missed. The edges' error also passes into the formation energies of charged states, and of those with a shallow or localised carrier.", "The remaining notes are on the crystal's structure and ground state.", "Learned potentials relaxed some other structures of this formula and put them higher, and DFT didn't calculate them, so one may still be lower."]}, "run_times": {"this_property": ["Our DFT code, r²SCAN single point, 7 runs: from 2 s (4 atoms, 196 k-points) to 49 s (60 atoms, 1 k-point, spin-polarised, charged cell) on 4 vCPUs, summing to 3.7 min.", "Our DFT code, HSE06 single point with band energies (4 atoms, 108 k-points, bands at 3 k-points): 5 s on 16 vCPUs (AMD EPYC).", "Our DFT code, r²SCAN single point with band energies (4 atoms, 392 k-points, bands at 4 k-points): 2 s on 4 vCPUs (AMD EPYC).", "Our DFT code, r²SCAN DFPT Γ-point phonons, permittivity and Born charges with their ground state (4 atoms, 196 k-points, 196-point k-mesh for the density and further k-points of its own for the field's response): 5 s on 4 vCPUs (AMD EPYC).", "pydefect, finite-size charge corrections, 20 runs: 2 to 3 s each on 4 vCPUs (AMD EPYC), summing to 41 s.", "Its runs, timed or not, include those on the perfect crystal, and any on an element, but not those behind its hull of competing phases."]}}